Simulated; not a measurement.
{"formula": "LaAu8Zn4", "space_group": "I4/mmm", "property": "relaxed structure and formation energy", "method": {"name": "r²SCAN", "program": "dft", "known_error": "On alloys and other crystals with few anions or none in our tests, it missed measured formation enthalpies by 0.05 eV per atom and volumes by 1.5% on average. Its competing phases and elements may have used any of our builds. Put on one zero, their energies agreed within 0.13 meV per atom in nine of ten, but about one magnetic run in fifty ended in another state."}, "notes": ["A learned potential took the relaxation's first steps, and DFT finished it. No distortion of lower symmetry was looked for, except any that an order of spins or orbitals brings, so the crystal may be unstable against one.", "The values with spin–orbit coupling rest on a further run, with no atom moved. All the others leave it out.", "The hull is built from a list of measured and predicted phases of these elements, in the same method. Most of those were relaxed by a learned potential and then loosely by DFT, which in a few left the potential's cell as it was.", "In our tests the cohesive energies of 22 transition metals missed by 0.4 eV per atom on average, and a compound carries its elements' errors in proportion.", "The states at the Fermi level are averaged over about 0.1 eV.", "A label such as Au1 counts that element's sites, in the structure's order.", "The formation energy is relative to double hcp La, fcc Au and hcp Zn.", "Our list of phases has no other structure of this formula, so none was compared."], "values": {"formation_energy_eV_per_atom": -0.396, "energy_above_hull_meV_per_atom": 3, "cohesive_energy_eV_per_atom": 3.26, "band_gap_eV": 0.0, "states_at_fermi_level_per_eV_per_atom": 0.32, "unenhanced_sommerfeld_coefficient_mJ_per_K2_per_mol_of_atoms": 0.75, "density_g_per_cm3": 14.2, "volume_Å3_per_atom": 17.78, "magnetic_order": "none", "formation_energy_with_spin_orbit_eV_per_atom": -0.401, "band_gap_with_spin_orbit_eV": 0.0, "states_at_fermi_level_with_spin_orbit_per_eV_per_atom": 0.32, "dimensions_of_bonding": 3, "is_polar": false, "nearest_neighbours_Å": {"Zn–Zn": 2.68, "Au–Zn": 2.7, "La–Au": 3.13}, "neighbours": {"La": "12 Au (4 at 3.13 and 8 at 3.37 Å) and 8 Zn at 3.55 Å", "Au1": "4 Zn at 2.80 Å, 9 Au (5 at 2.90 to 3.03 and 4 at 3.43 Å) and 1 La at 3.13 Å", "Au2": "4 Zn at 2.70 Å, 6 Au (2 at 2.88, 2 at 2.90 and 2 at 3.01 Å) and 2 La at 3.37 Å [distorted icosahedron]", "Zn": "2 Zn at 2.68 Å, 8 Au (4 at 2.70 and 4 at 2.80 Å) and 2 La at 3.55 Å [icosahedron]"}, "lowest_mixture_of_other_formulas": [{"formula": "AuZn", "space_group": "P2_13", "share_of_atoms": 0.545, "formation_energy_eV_per_atom": -0.232, "structure_is_by_analogy": true}, {"formula": "La14Au51", "space_group": "P-6", "share_of_atoms": 0.303, "formation_energy_eV_per_atom": -0.712, "structure_is_from": "the Materials Project"}, {"formula": "LaAu9Zn3", "space_group": "C2/m", "share_of_atoms": 0.151, "formation_energy_eV_per_atom": -0.375, "structure_is_from": "Alexandria"}], "energy_above_that_mixture_meV_per_atom": 3}, "structure": {"cell": {"a": 9.281, "c": 5.367}, "sites": [["La", "2a", 0, 0, 0], ["Au", "8i", 0.3367, 0, 0], ["Au", "8j", 0.2804, 0.5, 0], ["Zn", "8f", 0.25, 0.25, 0.25]], "relaxed_in": "r²SCAN", "before_relaxation": {"source": "a calculated one from the Alexandria database", "space_group": "I4/mmm", "cell": {"a": 9.386, "c": 5.41}, "sites": [["La", "2a", 0, 0, 0], ["Au", "8i", 0.3384, 0, 0], ["Au", "8j", 0.282, 0.5, 0], ["Zn", "8f", 0.25, 0.25, 0.25]]}}, "notes_on_the_results": {"notes": ["The AuZn in the mixture lies 10 meV per atom below a measured form, which is in space group Pm-3m (COD 1510322).", "The relaxed crystal is itself among the listed phases, one from Alexandria.", "No lower state came from starting with parallel spins."]}, "run_times": {"relaxation_and_ground_state": ["The learned potential PET-MAD, first guess at the structure, which DFT may not use (13 atoms): 13 s on 4 vCPUs (AMD EPYC).", "r²SCAN single point, 5 runs (13 atoms): from 11 s (45 k-points, spin-polarised) to 25 s (384 k-points) on 4 vCPUs (AMD EPYC), summing to 81 s.", "r²SCAN relaxation (13 atoms, 160 k-points, 5 steps): 10 s on 16 vCPUs (AMD EPYC).", "r²SCAN single point with band energies (13 atoms, 180 k-points, bands at 94 k-points): 8 s on 16 vCPUs (AMD EPYC).", "r²SCAN single point with density of states (13 atoms, 6×6×6 k-mesh, 12×12×12 k-mesh for the density of states): 15 s on 16 vCPUs (AMD EPYC).", "r²SCAN+SOC single point with density of states (13 atoms, 6×6×6 k-mesh, 12×12×12 k-mesh for the density of states): 56 s on 16 vCPUs (AMD EPYC).", "Together these used 30 vCPU-minutes."]}}